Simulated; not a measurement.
{"formula": "Na2Ti3O7", "space_group": "P2_1/m", "property": "the electronic and static permittivities, Born charges and optical vibrations at Γ", "method": {"name": "the dielectric response, starting from the crystal as relaxed in HSE06+D3", "program": "our DFT code", "run_in": "HSE06+D3", "as_run": ["Our DFT code calculated the response to a field and the vibrations at Γ by perturbation theory in HSE06+D3, for the relaxed crystal. The force constants come from a coarser k-mesh than usual, and are corrected by the change that r²SCAN shows between the two."], "by_quantity": ["birefringence: HSE06+D3, of the electrons alone, at long wavelengths; in size", "refractive index: HSE06+D3, of the electrons alone, at long wavelengths"], "in_general": "Perturbation theory gives the electronic permittivity and, except in most magnets, the Born charges. Where it can't take the ground state's functional, another stands in. Harmonic vibrations give the ions' part. Against measurements, r²SCAN's electronic permittivity was typically 5% off (HSE06's 2%), at worst 31% high or 66% low, and the top frequency 3%. Across 120 crystals, r²SCAN's static permittivity was typically 4% off below 20, and 21% above. Our DFT code gives the electrons' response and force constants. A repeat uses VASP. Our own scripts take slopes where runs give only forces or Berry phases, impose symmetry and sum rules, find the modes, and apply Gonze and Lee's formulas."}, "notes": ["Our DFT code calculated the response to a field and the vibrations at Γ by perturbation theory in HSE06+D3, for the relaxed crystal. The force constants come from a coarser k-mesh than usual, and are corrected by the change that r²SCAN shows between the two."], "values": {"electronic_permittivity": 3.84, "static_permittivity": 21.9, "refractive_index": 1.96, "birefringence": 0.218, "lowest_optical_vibration_at_Γ_in_cm⁻¹": 79, "highest_vibration_at_Γ_without_the_longitudinal_shift_in_cm⁻¹": 958, "highest_vibration_at_Γ_with_the_longitudinal_shift_in_cm⁻¹": 1007}, "structure": {"cell": {"a": 8.423, "b": 3.755, "c": 9.02, "beta": 101.78}, "sites": [["Na", "2e", -0.0026, 0.25, 0.1581], ["Na", "2e", 0.1822, 0.25, 0.5845], ["Ti", "2e", 0.5304, 0.25, 0.2806], ["Ti", "2e", 0.6482, 0.25, 0.9857], ["Ti", "2e", 0.752, 0.25, 0.6776], ["O", "2e", 0.3015, 0.25, 0.3164], ["O", "2e", 0.4143, 0.25, 0.043], ["O", "2e", 0.5158, 0.25, 0.7538], ["O", "2e", 0.649, 0.25, 0.4635], ["O", "2e", 0.7203, 0.25, 0.1891], ["O", "2e", 0.8283, 0.25, 0.9102], ["O", "2e", 0.9471, 0.25, 0.6529]], "relaxed_in": "HSE06+D3", "starting_structure": "a measured one from the Crystallography Open Database"}, "notes_on_the_results": {"notes": ["Electronic permittivity ε∞, with the ions held: 3.93 along b, and from 3.37 to 4.22 in the plane of a and c, with a mean of 3.84. Well below the gap and above the vibrations, the mean gives a refractive index of 1.960, and the birefringence is 0.218.", "Born charges in e, as means over directions, with their range over an element's sites: Na +1.18 to +1.20, Ti +4.54 to +4.94, O −2.63 to −1.98.", "Static permittivity, with the ions free and the cell held: 19.3 along b, and from 8.37 to 37.9 in the plane of a and c, with a mean of 21.9. Of the 18.0 that the ions add to the mean, 4.50 comes from the vibration at 79 cm⁻¹ (kinetic energy 87% Na), 1.90 from that at 465 cm⁻¹ (86% O and 14% Ti) and 1.86 from that at 223 cm⁻¹ (52% Na, 27% Ti and 21% O). The polar vibrations' mean frequency, weighted by what each adds and taken over inverse squares, is 138 cm⁻¹.", "Optical vibrations at Γ, without the longitudinal shift, run from 79 to 958 cm⁻¹, and number 69. The lowest one's kinetic energy is 90% Na, and the highest one's 82% O and 18% Ti. With the field that a long polar wave brings, the highest frequency in any direction is 1007 cm⁻¹."]}, "run_times": {"this_calculation": ["Our DFT code, HSE06+D3 DFPT Γ-point phonons with their ground state (24 atoms, 18 k-points): 68 min on 16 vCPUs (Intel Xeon).", "Our DFT code, r²SCAN DFPT Γ-point phonons with their ground state, 2 runs (24 atoms): 3.6 min (18 k-points) and 7.9 min (36 k-points) on 16 vCPUs (AMD EPYC).", "Our DFT code, HSE06 single point (24 atoms, 12 k-points): 49 s on 16 vCPUs (AMD EPYC).", "Our DFT code, HSE06 DFPT permittivity and Born charges with their ground state (24 atoms, 12 k-points): 8.0 min on 16 vCPUs (Intel Xeon).", "Together these used 24 vCPU-hours."]}}